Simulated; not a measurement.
{"formula": "Zr3SbS8", "space_group": "R-3m", "property": "optical response and colour of a metal", "method": {"name": "r²SCAN+rVV10", "program": "dft", "known_error": "In our tests on 21 metals, its reflectance near 633 nm missed the measured one by 4 percentage points in the median, but by 19 to 28 in copper, TiN and AuAl₂, and in an earlier test by 38 in VN."}, "notes": ["The spectrum is that of independent particles, without local fields or spin–orbit coupling. The free electrons' damping isn't calculated, but taken as 0.1 eV. The transitions between bands are smeared by 0.1 eV, and their lifetimes, which would smooth peaks and dips, are left out.", "A reflectance is a flat surface's at normal incidence, and the colour is that of its mirror reflection in daylight. They and ε are means over polarisations. The film is free-standing and has that mean ε, and the sunlight is AM1.5G. The sphere is far smaller than the wavelength, and a value for a range is a mean over photon energy.", "Local fields would change ε most for light polarised perpendicular to its layers.", "The lowest plasmon is taken as the first energy at which ε₁ rises through zero with an ε₂ under 2, or under 5 if that zero is sharp. The strongest peak of energy loss can lie far higher."], "values": {"unscreened_plasma_energy_of_free_electrons_eV": 1.95, "least_unscreened_plasma_energy_over_polarisations_eV": 0.36, "polarisation_of_plasmon_and_onset": "across c", "lowest_plasmon_eV": 0.7, "interband_onset_eV": 1.07, "width_of_clear_window_above_plasmon_eV": 0.37, "reflectance_percent": {"450 nm": 30, "550 nm": 34, "633 nm": 32, "650 nm": 32}, "permittivity_at_633_nm": {"ε1": 11, "ε2": 5.4}, "interband_ε2": {"0.5 eV": 0.0, "0.75 eV": 0.18, "1 eV": 0.6, "1.25 eV": 1.3, "1.5 eV": 2.0, "2 eV": 5.4, "3 eV": 6.9, "5 eV": 8.3}, "colour_CIELAB": {"L*": 65, "a*": -4, "b*": 3, "C*": 5}, "sunlight_absorbed_by_an_opaque_piece_percent": 71, "daylight_through_a_10_nm_film_percent": 46, "width_of_hyperbolic_range_eV": 0.34, "absorption_of_a_small_sphere_in_water_um2_per_um3": {"400 to 700 nm": 9.8, "700 to 1350 nm": 1.4}, "mean_interband_ε2_from_800_to_2500_nm": 0.8}, "structure": {"cell": {"a": 7.419, "c": 17.821}, "sites": [["Zr", "9d", 0.5, 0, 0.5], ["Sb", "3b", 0, 0, 0.5], ["S", "6c", 0, 0, 0.2468], ["S", "18h", 0.1656, 0.8344, 0.086]], "relaxed_in": "r²SCAN+rVV10", "starting_structure": "a calculated one from the Alexandria database"}, "ground_state": {"method": "r²SCAN+rVV10", "program": "dft", "energy_above_hull_meV_per_atom": 57, "magnetic_order": "none"}, "notes_on_the_results": {"notes": ["The free electrons' plasma energy is 1.95 eV (2.4 across c and 0.4 along c). The plasmon is given for light polarised across c, where the crystal conducts best. With the transitions between bands, the lowest plasmon lies at 0.70 eV, where that polarisation's ε₁ rises through zero and ε₂, with the free electrons' part, is 1.8. By axis, the lowest plasmons are: 0.70 eV across c and none under 8 eV (a zero at 6.86 eV is too damped) along c.", "Up to 8 eV, the mean ε₂ of the transitions between bands has local peaks of 9.3 at 2.5 eV and 12 at 5.7 eV. For light polarised across c, the ε₂ of the transitions between bands first reaches 1 at 1.07 eV. It stays under 1 from the plasmon up to 1.07 eV, which is a clear window of 0.37 eV.", "At 633 nm, depending on the polarisation, it reflects 35% across c and 26% along c, a contrast of 10 points by the unrounded values.", "Between 0.5 and 5 eV, a small sphere of it in water absorbs with its most prominent peak at 0.62 eV, where its cross-section for each volume is 18 μm² per μm³ and ε is −3.1 + 2.4i for the polarisation that absorbs most. The sphere's plasmon needs ε₁ near −3.5 and a small ε₂.", "From 0.3 eV, the lowest energy that is looked at, to 0.64 eV the crystal is hyperbolic: ε₁ is negative for one polarisation and positive for another, and in both larger in size than ε₂. The loss matters least at 0.41 eV, where ε is −21 + 7.7i across c and 6.4 + 0.18i along c. Its upper end is set by the negative ε₁, and just beyond it ε is −1.8 + 2.1i across c.", "The remaining notes are on the crystal's structure and ground state.", "The crystal's relaxation began in space group C2/m with 12 atoms in the primitive cell, and ended within 0.03 Å of the higher symmetry of space group R-3m.", "The ground state's Fermi level lies about 0.4 eV below a gap of about 0.5 eV, with 1 hole between them for every 12 atoms."]}, "run_times": {"this_property": ["r²SCAN+rVV10 single point with independent-particle optics (12 atoms, 6×6×6 k-mesh, 145 bands, k·p interpolation between the k-points): 48 s on 16 vCPUs (Intel Xeon)."]}}